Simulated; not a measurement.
{"film": "amorphous Ga–Zn oxide (Ga:Zn = 5:1)", "defect": "one H in an oxygen vacancy", "method": "Plane-wave PAW DFT in VASP 6.6.1, with the potentials In_d, Ga_d_GW, Zn, O and H, at 450 eV, in a periodic amorphous cell of about 72 metal atoms, made self-consistent at the one k-point (¼, ¼, ¼). Each run begins with a rough one in PBEsol, which in a charged cell gives a BRMIX warning, as it starts from neutral atoms. Every run is a single point at a structure that r²SCAN relaxed in our DFT code, in a cell that a learned potential had quenched. A defect's structure is a minimum from a search about one site. It needn't be the lowest there, nor its charge the stable one. The cell has one defect for about 100 O, and a uniform background cancels any charge. Its O are matched to the perfect film's by the least movement, which also names any vacant site, and a distance from the defect is from the nearest of that site and its H. r²SCAN and LAK are meta-GGAs, and HSE06 is a screened hybrid. A hyperfine coupling, as ESR or ENDOR sees it, is between the cell's one unpaired electron and a nucleus, with the atoms at rest, scalar relativity and no spin–orbit coupling. It has an isotropic (Fermi contact) part and a dipolar one, and its principal values include both. The core's polarisation is included for O, and left out for the metals. The nuclear g-factors are 5.586 for ¹H, −0.758 for ¹⁷O, 1.231 for ¹¹⁵In, 1.344 for ⁶⁹Ga and 0.350 for ⁶⁷Zn, from PySCF's table. An atom's spin is that within its own sphere, so the atoms' spins add up to less than one, and H's small sphere holds only about 37% of a neutral H atom's. The spread is the share of the atoms over which the spin lies, by the participation ratio of their spins' sizes. The pattern's standard deviation is that in field of all the ESR lines together, resolved splittings included, from the couplings of all the cell's In, Ga and H, taken as those isotopes, over all directions, at a g of 2 and in a much greater field. It isn't one line's width, and where one nucleus gives most of it, ESR may see separate lines. In, Ga and Zn count as bonded to O within 2.65, 2.35 and 2.5 Å, and to H within 2.45, 2.2 and 2.25, and H to O within 1.3.", "film's_making": "The film is modelled by 8 cubic, periodic and stoichiometric cells of 174 atoms, with no surface and no hydrogen of their own. A learned potential cooled each from a melt, at 10 K/ps from 1,900 to 700 K, at no pressure. r²SCAN relaxed the cells to zero pressure, though a cube keeps a shear stress of about 1 GPa, and aged them: it put a vacancy (neutral, and +2) or a proton at each O, or a hydride beside each metal atom, relaxed, undid that and relaxed again, and kept any form that was over 0.04 eV lower with no O–O or metal–metal bond. A wider search can still find lower ones. A sputtered or ALD film isn't made so, and its structure may differ.", "known_errors": "Such a form is almost never the stable one, and many sites have none. Of about 2,100, 99% lay over the mean of the two neighbouring charges in HSE06, and a neutral H atom by 1.7 to 3.2 eV. In eight small radicals in r²SCAN, each element's largest principal values were on average within 3% of those of PySCF with all electrons. In another, whose spin lies in a p orbital of O, r²SCAN's isotropic part there was 50% too large, and HSE06's 4%. At a Zn with spin in its d shell, the core's term that is left out can exceed the isotropic coupling. In six defects' cells in r²SCAN, four k-points moved the largest isotropic coupling by at most 3%, though in three the gap closed, so a larger cell, which wasn't tried, might not hold the electron so. LAK's and HSE06's values are at r²SCAN's structure, and would differ at their own. No second code has repeated a film.", "lab_check": "Against the largest principal values at ten nuclei, of interstitial Zn in ZnSe, H in CaF₂, muonium in MgO and the radicals ZnH, GaO and InO, HSE06's median miss was 5%, with eight within 30%, which passes our bars of 15% and three quarters. r²SCAN's was 5%, and LAK's 6%. But the only Ga and In among them, in GaO and InO, were 46 and 68% too small in HSE06, 30 and 44% in r²SCAN, and 10 and 12% in LAK. We found no measured coupling of a vacancy, or in a film.", "series": "Hyperfine couplings: single H atoms in oxygen vacancies in amorphous Ga–Zn oxide (Ga:Zn = 5:1)", "cell": {"name": "cell 4, site 169, from a later search", "atoms_with_no_defect": "Ga60 Zn12 O102", "side_Å": 12.78, "film's_density_g/cm³": 5.2}, "charge": "0", "hydrogen_is": "H on metal", "metals_about_the_vacant_site_in_the_perfect_film": "Ga3", "atoms_within_4_Å_of_the_defect_or_described_below,_by_their_numbers_in_this_cell,_xyz_in_Å": "the vacant site: -0.09 -0.51 0.47; H 173: 0.00 0.00 0.00; Ga 53: -1.37 0.29 0.60; O 132: -2.22 -1.34 1.11; O 127: 1.66 1.88 -0.73; O 120: 2.61 -0.57 0.35; O 78: -1.45 1.01 2.34; Ga 37: -1.45 -2.99 1.12; Ga 11: 2.56 0.26 -1.35; O 129: -2.67 1.24 -0.29; O 103: 1.25 0.44 -2.73; O 98: -0.35 -1.78 3.23; Ga 59: -0.33 -0.01 3.47; O 115: 1.18 0.95 2.93; Ga 46: 2.59 0.52 1.83; Zn 67: 0.76 2.31 -2.47; O 172: -1.37 -3.56 -0.70; O 163: 0.00 -4.07 1.30; O 107: -2.88 -1.45 -2.14; Zn 63: -3.79 -0.39 -0.76; O 114: -1.22 2.80 -2.55; Ga 6: 3.30 -1.13 3.84; Ga 57: 3.34 -4.40 3.40; O 87: 3.30 -2.50 2.57", "about_this_form": ["The perfect film here is a lower form of the cell, to which the search for this defect led."], "electrons": "one more than O²⁻, OH⁻, H⁻ and H₂ need", "energy_over_the_mean_of_the_two_neighbouring_charges'_forms_in_HSE06_in_dft,_which_is_positive_if_this_form_is_never_the_stable_one_eV": 1.23, "spin's_spread": {"r²SCAN": 0.042, "LAK": 0.042, "HSE06": 0.039}, "atom_with_the_most_spin_in_its_sphere": {"r²SCAN": "Ga 46", "LAK": "Ga 46", "HSE06": "Ga 46"}, "nuclei,_which_are_any_H_and_the_atoms_with_the_most_spin_or_contact_density": [{"nucleus": "¹H of atom 173", "neighbours_(and_how_many_O_each_metal_has)": "Ga at 1.52 Å (3 O); nearest O at 2.62 and 2.70 Å", "spin_in_s,_p_and_d": {"r²SCAN": "0.000 0.000 0.000", "LAK": "0.000 0.000 0.000", "HSE06": "0.000 0.000 0.000"}, "isotropic_coupling_MHz": {"r²SCAN": 1.6, "LAK": 1.3, "HSE06": 1.0}, "principal_values_MHz": {"r²SCAN": [0.4, 1.1, 3.3], "LAK": [0.0, 0.7, 3.0], "HSE06": [-0.2, 0.5, 2.9]}}, {"nucleus": "⁶⁹Ga of atom 46", "neighbours": "O at 1.84, 1.84 and 1.87 Å; nearest metal Ga at 2.69 Å", "from_the_defect_Å": 3.18, "in_the_perfect_film": "O at 1.81, 1.83, 1.86 and 1.87 Å; nearest metal Ga at 2.97 Å", "moved_from_there_Å": 1.53, "spin_in_s,_p_and_d": {"r²SCAN": "0.083 0.098 0.019", "LAK": "0.085 0.102 0.018", "HSE06": "0.087 0.104 0.021"}, "isotropic_coupling_MHz": {"r²SCAN": 1629, "LAK": 1644, "HSE06": 1658}, "principal_values_MHz": {"r²SCAN": [1558, 1564, 1765], "LAK": [1568, 1573, 1792], "HSE06": [1584, 1589, 1801]}}, {"nucleus": "⁶⁹Ga of atom 6", "neighbours": "O at 1.87, 1.87, 1.91 and 1.97 Å; nearest metal Ga at 2.69 Å", "from_the_defect_Å": 4.82, "in_the_perfect_film": "O at 1.76, 1.86, 1.89 and 1.94 Å; nearest metal Ga at 2.81 Å", "moved_from_there_Å": 0.41, "spin_in_s,_p_and_d": {"r²SCAN": "0.033 0.041 0.021", "LAK": "0.032 0.041 0.021", "HSE06": "0.035 0.044 0.022"}, "isotropic_coupling_MHz": {"r²SCAN": 641, "LAK": 609, "HSE06": 656}, "principal_values_MHz": {"r²SCAN": [605, 612, 707], "LAK": [571, 575, 681], "HSE06": [619, 624, 725]}}, {"nucleus": "¹⁷O of atom 87", "neighbours_(and_how_many_O_each_metal_has)": "Ga at 1.87 Å (4 O), Ga at 1.89 Å (5 O), Ga at 2.07 Å (5 O)", "from_the_defect_Å": 4.46, "in_the_perfect_film": "Ga at 1.76 Å (4 O), Ga at 1.81 Å (5 O)", "moved_from_there_Å": 0.58, "spin_in_s,_p_and_d": {"r²SCAN": "0.009 0.066 0.000", "LAK": "0.008 0.068 0.000", "HSE06": "0.009 0.065 0.000"}, "isotropic_coupling_MHz": {"r²SCAN": -77, "LAK": -78, "HSE06": -77}, "principal_values_MHz": {"r²SCAN": [-64, -64, -104], "LAK": [-65, -66, -104], "HSE06": [-63, -63, -104]}}, {"nucleus": "¹⁷O of atom 115", "neighbours_(and_how_many_O_each_metal_has)": "Ga at 1.84 Å (3 O), Ga at 1.86 Å (4 O), Zn at 2.04 Å (5 O)", "from_the_defect_Å": 3.13, "in_the_perfect_film": "Ga at 1.83 Å (4 O), Ga at 1.84 Å (5 O), Zn at 2.03 Å (5 O)", "moved_from_there_Å": 0.28, "spin_in_s,_p_and_d": {"r²SCAN": "0.006 0.068 0.000", "LAK": "0.006 0.069 0.000", "HSE06": "0.007 0.065 0.000"}, "isotropic_coupling_MHz": {"r²SCAN": -57.1, "LAK": -57.5, "HSE06": -55.8}, "principal_values_MHz": {"r²SCAN": [-43.0, -43.3, -85.0], "LAK": [-44.0, -44.5, -84.1], "HSE06": [-42.1, -42.3, -83.1]}}, {"nucleus": "⁶⁹Ga of atom 11", "neighbours": "O at 1.90, 1.91, 1.95, 1.96 and 1.98 Å; nearest metal Ga at 2.81 Å", "from_the_defect_Å": 2.91, "in_the_perfect_film": "O at 1.81, 1.84, 1.84 and 1.86 Å; nearest metal Ga at 2.74 Å", "moved_from_there_Å": 0.44, "spin_in_s,_p_and_d": {"r²SCAN": "0.005 0.005 0.001", "LAK": "0.005 0.005 0.001", "HSE06": "0.005 0.005 0.001"}, "isotropic_coupling_MHz": {"r²SCAN": 98, "LAK": 88, "HSE06": 85}, "principal_values_MHz": {"r²SCAN": [94, 95, 106], "LAK": [84, 85, 96], "HSE06": [82, 82, 93]}}, {"nucleus": "⁶⁹Ga of atom 57", "neighbours": "O at 1.83, 1.94, 1.94, 1.95 and 2.07 Å; nearest metal Ga at 3.16 Å", "from_the_defect_Å": 5.96, "in_the_perfect_film": "O at 1.88, 1.91, 1.92, 1.94 and 2.14 Å; nearest metal Ga at 2.85 Å", "moved_from_there_Å": 0.33, "spin_in_s,_p_and_d": {"r²SCAN": "0.004 0.004 0.002", "LAK": "0.004 0.004 0.002", "HSE06": "0.003 0.004 0.002"}, "isotropic_coupling_MHz": {"r²SCAN": 79.0, "LAK": 67.8, "HSE06": 63.7}, "principal_values_MHz": {"r²SCAN": [75.5, 75.7, 85.8], "LAK": [64.1, 64.3, 75.0], "HSE06": [60.3, 60.5, 70.4]}}], "ESR_pattern's_standard_deviation_mT": {"whole": {"r²SCAN": 70.3, "LAK": 70.4, "HSE06": 71.5}, "without_the_nucleus_that_adds_most": {"r²SCAN": 26.3, "LAK": 24.9, "HSE06": 26.7}}, "run_times": ["r²SCAN single point with spin, and hyperfine couplings, in VASP (174 atoms): 1,626 s on 16 vCPUs (Intel Xeon).", "LAK single point with spin, and hyperfine couplings, in VASP (174 atoms): 1,691 s on 16 vCPUs (AMD EPYC).", "HSE06 single point with spin, and hyperfine couplings, in VASP (174 atoms): 4,719 s on 32 vCPUs (Intel Xeon)."]}